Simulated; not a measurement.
{"formula": "YCuSeS", "space_group": "P3m1", "property": "lattice thermal conductivity", "of": {"temperature_K": 600}, "method": {"name": "the phonons' Boltzmann equation with three-phonon, four-phonon and isotope scattering, and wave-like tunnelling between branches, on forces from r²SCAN", "program": "The DFT code, phono3py 4.13 and FourPhonon 1.3, with our own scripts for the force constants", "known_error": "In our tests near 300 K, some in PBEsol, crystals that were too anharmonic for this method or had imaginary modes came out at 0.3 to 4 times the measured value."}, "notes": ["The crystal is taken as perfectly ordered, and any mixing of its elements on one kind of site, as in a solid solution, would usually lower the conductivity, and greatly if their masses differ widely.", "Wavevectors q are in the reciprocal axes of the conventional cell.", "The remaining notes are on the crystal's structure and ground state.", "r²SCAN puts Cu's and Ag's filled d levels too high, so such a compound's gap is typically 0.6 to 1.1 eV too narrow, and can close."], "caution": "Some of these results are doubtful; see the notes after them.", "structure": {"cell": {"a": 4.033, "c": 6.194}, "sites": [["Y", "1a", 0, 0, 0], ["Cu", "1b", "1/3", "2/3", 0.413], ["Se", "1c", "2/3", "1/3", 0.2867], ["S", "1b", "1/3", "2/3", 0.7812]], "relaxed_in": "r²SCAN", "starting_structure": "a calculated one, made by putting other elements into a structure from the Materials Project or the Crystallography Open Database and relaxing it with the learned potential PET-OMat"}, "values": {"conductivity_W_per_m_K": null}, "ground_state": {"method": "r²SCAN", "program": "dft", "energy_above_hull_meV_per_atom": 3, "magnetic_order": "none"}, "notes_on_the_results": {"notes": ["The conductivity isn't settled, since in displacements as large as thermal motion's at 600 K the cubic forces are 30.9% of the harmonic ones, and we trust force constants of the lattice at rest only up to 30%. The fitted force constants give no imaginary phonon.", "Its phonons' widths are on average 8.9% of their frequencies, where we trust this perturbation theory only up to 8%. The solution itself came to 1.64 W/(m K), as a mean over directions. That and the figures below may be far off, and count as no values. In our tests, crystals that were too anharmonic mostly came out at 0.4 to 0.9 times their measured conductivities, but CuI at 4 times. The force constants were fitted to the forces in 150 randomly displaced supercells, with Born charges found by perturbation theory with r²SCAN.", "By direction, the solution came to 1.82 W/(m K) in the plane of a and b, and 1.30 along c.", "The heat capacity is 1.87 MJ/(m³ K). In displacements as large as classical thermal motion's, the cubic forces are 31% of the harmonic ones. The strongest bonds set that figure, which says little of a loosely held atom. Over all the modes, most of which carry little heat, the phonons' widths are on average 8.9% of their frequencies. Four-phonon collisions make 20% of the scattering of those that carry the heat.", "Half of the heat is carried by phonons below 33 cm⁻¹, and nine tenths below 91, in a spectrum that reaches 344 and whose widest gap runs from 282 to 313. Half is carried by free paths of over 29 nm, in modes that hold 0.41% of the heat capacity. Half is carried by phonons that are faster than 2.4 km/s, and half by those that live longer than 11 ps. These medians follow whichever modes still carry the heat, so more scattering can raise them.", "By frequency, in steps of 20 cm⁻¹ from zero, the shares of the heat are 28, 33, 20, 8, 3, 2, 1, 1 and 2%, with 4% above 180. By branch, counted from the lowest at each wavevector, the first 6 carry 39, 32, 19, 1, 2 and 1%, and the other 6 together 5%.", "These are the 8 modes with the largest shares of the heat on this mesh of 3,971 wavevectors, each with its number of equivalent wavevectors, its frequency, speed and lifetime, and their joint share: branch 1 at q = (1/19, 0, 0), ×6, 11 cm⁻¹, 2.4 km/s, 120 ps, 5.8%; branch 2 at q = (1/19, 0, 0), ×6, 14 cm⁻¹, 2.8 km/s, 74 ps, 5.0%; branch 3 at q = (1/19, 0, 0), ×6, 26 cm⁻¹, 5.1 km/s, 19 ps, 4.2%; branch 1 at q = (1/19, 0, 1/11), ×6, 15 cm⁻¹, 2.2 km/s, 92 ps, 3.6%; branch 2 at q = (1/19, 0, 1/11), ×6, 19 cm⁻¹, 2.8 km/s, 57 ps, 3.5%; branch 1 at q = (0, 1/19, 1/11), ×6, 19 cm⁻¹, 2.8 km/s, 45 ps, 2.7%; branch 1 at q = (1/19, 1/19, 0), ×6, 18 cm⁻¹, 2.1 km/s, 72 ps, 2.1%; branch 1 at q = (1/19, 1/19, 1/11), ×12, 25 cm⁻¹, 2.7 km/s, 23 ps, 2.1%. The modes nearest Γ also stand for the longer waves that the mesh misses, so their shares, and those of the lowest frequencies, depend on the mesh. The four-phonon rates are sampled at random, so the lifetime and share of a mode that is scattered mostly that way can be far off.", "It would be 24% higher without four-phonon scattering, the same with one isotope of each element, and 1% lower by relaxation times, which treat every collision as resisting the flow. Tunnelling between modes gives 11% of it, or 0.18 W/(m K), which is left out of the shares of the heat above. Our own correction for the longest sound waves, which phono3py's mesh samples poorly, gives 13% of the conductivity. In grains of 100 nm, whose walls scatter every phonon, it is 1.14 W/(m K), or 70% as much. That includes 0.17 W/(m K) of tunnelling, which was calculated again with the walls' scattering added to the modes' widths. Of the heat in those grains, tunnelling aside, half is carried below 43 cm⁻¹ and nine tenths below 128, and the lowest three branches carry 86%. With tunnelling, the conductivity within such a grain is 1.30 W/(m K) along a, 1.30 along b and 0.82 along c. Tunnelling isn't calculated again for the mean values without four-phonon scattering and with one isotope of each element, but is held at 0.18 W/(m K).", "By the fitted force constants, the lowest optical mode at Γ is 85 cm⁻¹, moving the atoms mostly perpendicular to c, with 50% of its kinetic energy on Cu and 36% on Y; and the lowest mode of the waves that double the cell, at A, is 37 cm⁻¹, moving the atoms mostly perpendicular to c, with 32% of its kinetic energy on Cu, 31% on Y and 28% on Se. Under 40 cm⁻¹ the fit can be off by tens of cm⁻¹, and can hide a weak instability. A mode can be low because its atoms are heavy, so these shares needn't show which atom is held most loosely.", "At 600 K its phonons are strongly damped. Heat then also shifts their frequencies, which is left out, and can change the value by a third or more.", "A separate calculation of its harmonic spectrum, by frozen waves, found no imaginary mode at its own wavevectors."]}, "run_times": {"this_property": ["Drawing of randomly displaced supercells: 1 s on 4 vCPUs (AMD EPYC).", "r²SCAN single point, 144 runs: from 10 s (16 atoms, 16 k-points) to 35 s (28 atoms, 16 k-points) on 4 vCPUs (AMD EPYC), summing to 52 min.", "r²SCAN single point, 10 runs: from 9 s (28 atoms, 18 k-points) to 22 s (32 atoms, 24 k-points) on 16 vCPUs (AMD EPYC), summing to 2.5 min.", "r²SCAN DFPT permittivity and Born charges with their ground state (4 atoms, 240 k-points, further k-points of its own for the field's response): 43 s on 4 vCPUs (AMD EPYC).", "phono3py and FourPhonon, phonon Boltzmann transport with three-phonon scattering and randomly sampled four-phonon processes, after a fit of force constants to given forces (4 atoms, 3,971 three-phonon q-points): 3.0 min on 16 vCPUs (Intel Xeon).", "Together these used 5.0 vCPU-hours."]}}